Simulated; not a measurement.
{"formula": "CuB4O7", "space_group": "Cmcm", "property": "dielectric response", "method": {"name": "r²SCAN finite displacements for the vibrations and the Born charges, by forces and Berry phases, and HSE06 perturbation theory for the electronic permittivity, at 0 K, in its magnetic order and averaged over that order's domains", "program": "dft", "known_error": "In our tests of this method on magnetic insulators in which HSE06 gave a value, most of them with a U, the electronic permittivity was typically 5% from the measured one (12 crystals, whose mean errors reached 10%), and the static one typically 7% (15, many measured at room temperature, whose mean errors reached 21%)."}, "notes": ["Perturbation theory here doesn't take r²SCAN with spin, so the electronic permittivity is HSE06's, on the same structure.", "The indices and the reflectance, at normal incidence, hold well below the gap and above the vibrations, and the polarisability is by Clausius and Mossotti's relation. A single permittivity is a mean over directions, and the single index and the reflectance follow from the mean electronic permittivity. The principal indices are listed lowest first, and the birefringence is their spread.", "Tensors have x along a and y in the plane of a and b, and a Born tensor is that of the atom at its site's listed position, with a row for each direction of the field. An element's sites are numbered in the structure's order.", "The listed frequencies are harmonic, at Γ and transverse, with each degenerate set given once. Stability away from Γ wasn't calculated.", "The remaining notes are on the crystal's structure and ground state.", "r²SCAN can choose the wrong magnetic order, or give one to a crystal that really has none."], "caution": "The crystal's structure or ground state is in some doubt; see the notes after the results.", "values": {"static_permittivity": 7.24, "electronic_permittivity": 3.23, "ionic_permittivity": 4.01, "refractive_index": 1.8, "principal_refractive_indices": [1.75, 1.803, 1.837], "birefringence": 0.087, "reflectance_below_the_gap": 0.081, "electronic_polarisability_Å3_per_formula_unit": 9.09, "static_permittivity_tensor": [[7.02, 0, 0], [0, 7.21, 0], [0, 0, 7.48]], "electronic_permittivity_tensor": [[3.25, 0, 0], [0, 3.06, 0], [0, 0, 3.37]], "born_charges_e": [{"site": "Cu", "mean": 2.07, "tensor": [[2.17, 0, 0], [0, 1.64, 0], [0, 0, 2.39]]}, {"site": "B1", "mean": 2.53, "tensor": [[2.42, 0, 0], [0, 2.62, 0.19], [0, 0.19, 2.56]]}, {"site": "B2", "mean": 2.62, "tensor": [[2.65, -0.38, 0], [-0.01, 2.59, 0], [0, 0, 2.61]]}, {"site": "O1", "mean": -1.75, "tensor": [[-2.33, 0, 0], [0, -1.78, 0], [0, 0, -1.16]]}, {"site": "O2", "mean": -1.85, "tensor": [[-2.01, 0.67, 0], [0.52, -1.43, 0], [0, 0, -2.12]]}, {"site": "O3", "mean": -1.72, "tensor": [[-1.48, 0.33, -0.14], [0.42, -1.85, -0.37], [-0.12, -0.43, -1.83]]}], "infrared_active_frequencies_cm-1": [171, 265, 283, 294, 379, 400, 464, 507, 530, 599, 636, 642, 669, 711, 716, 754, 758, 795, 828, 923, 975, 1002, 1079, 1088, 1120, 1130, 1191], "permittivity_that_each_adds": [0.4, 0.38, 0.25, 0.0, 0.0, 0.0, 0.05, 0.01, 0.03, 0.03, 0.1, 0.01, 0.29, 0.08, 0.61, 0.4, 0.02, 0.02, 0.02, 0.46, 0.29, 0.18, 0.04, 0.09, 0.23, 0.04, 0.01], "other_optical_frequencies_cm-1": [145, 157, 191, 206, 286, 320, 332, 353, 367, 428, 460, 461, 478, 493, 497, 498, 552, 556, 562, 580, 605, 639, 676, 712, 748, 758, 772, 789, 799, 903, 922, 942, 951, 964, 1003, 1052, 1070, 1074, 1083, 1093, 1161, 1221], "highest_polar_longitudinal_frequency_cm-1": 1326}, "structure": {"cell": {"a": 10.8, "b": 6.477, "c": 5.107}, "sites": [["Cu", "4c", 0, 0.2207, 0.25], ["B", "8e", 0.2031, 0, 0], ["B", "8g", 0.1138, 0.6869, 0.25], ["O", "4c", 0, 0.576, 0.25], ["O", "8g", 0.2205, 0.5226, 0.25], ["O", "16h", 0.1269, 0.1833, 0.5202]], "relaxed_in": "r²SCAN", "starting_structure": "a calculated one from the Materials Project"}, "ground_state": {"method": "r²SCAN", "program": "dft", "energy_above_hull_meV_per_atom": 25, "magnetic_order": "antiferromagnetic"}, "notes_on_the_results": {"notes": ["Of the 4.01 that the ions add to the mean permittivity, 0.61 comes from the vibration at 716 cm⁻¹ (kinetic energy 76% B and 24% O), 0.46 from that at 923 cm⁻¹ (52% O and 48% B) and 0.40 from that at 171 cm⁻¹ (71% Cu and 21% O). The polar vibrations' mean frequency, weighted by what each adds and taken over inverse squares, is 384 cm⁻¹.", "The lowest optical vibration's kinetic energy is 99% Cu, and the highest one's 71% B and 29% O.", "The structure's symmetry forbids piezoelectricity.", "For comparison, the crystal was relaxed again and calculated wholly in PBEsol, with a U of 7 eV on Cu. Its volume there is the same. That gives a mean electronic permittivity of 3.66 and a static one of 7.63, with the lowest vibration at 142 cm⁻¹. That relaxation, and any run in PBEsol with phonons or Berry phases, count in this record's times, but not in its values.", "The remaining notes are on the crystal's structure and ground state.", "Without a U, the gap in r²SCAN of a compound with moments on an open d shell can be several times too narrow."]}, "run_times": {"this_property": ["r²SCAN finite-difference Γ-point phonons with their ground state (48 atoms, 45 k-points, spin-polarised): 2.0 h on 16 vCPUs (AMD EPYC).", "r²SCAN single point with Berry-phase polarisation, 73 runs (48 atoms, 80 k-points, spin-polarised): 3.0 to 11 min each on 16 vCPUs (AMD EPYC), summing to 5.7 h.", "HSE06 single point (48 atoms, 18 k-points, spin-polarised): 48 s on 16 vCPUs (AMD EPYC).", "HSE06 DFPT permittivity and Born charges with their ground state (48 atoms, 18 k-points, spin-polarised): 27 min on 32 vCPUs (AMD EPYC).", "PBEsol+U single point, 3 runs (48 atoms, spin-polarised): from 9 s (30 k-points) to 35 s (108 k-points) on 16 vCPUs (AMD EPYC), summing to 54 s.", "PBEsol+U search for the lowest filling of the orbitals (48 atoms, 12 k-points, spin-polarised, light settings): 33 s on 4 vCPUs (AMD EPYC).", "PBEsol+U relaxation (48 atoms, 30 k-points, spin-polarised, 6 steps): 20 s on 16 vCPUs (AMD EPYC).", "PBEsol+U single point with band energies, 3 runs (48 atoms, 108 k-points, spin-polarised): from 39 s (bands at 30 k-points) to 81 s (bands at 146 k-points) on 16 vCPUs (AMD EPYC), summing to 2.9 min.", "PBEsol+U DFPT Γ-point phonons, permittivity and Born charges with their ground state (48 atoms, 45 k-points, 96-point k-mesh for the field's response in a reduced basis, spin-polarised): 2.7 h on 16 vCPUs (AMD EPYC).", "Together these used 183 vCPU-hours."]}}